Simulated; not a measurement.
{"formula": "BaCaN", "space_group": "R3m", "property": "Bader charges", "method": {"name": "r²SCAN+rVV10, with Bader's analysis of the density", "program": "our DFT code", "known_error": "In our tests on over 100 crystals, our DFT code's and VASP's mean charges of an element differed by 0.01 e in the median, and by about 0.3 e at most, in perchlorates, where our DFT code's match a calculation with all the electrons."}, "notes": ["A Bader charge is not an oxidation state: in a salt it's usually smaller, and in an alloy it also counts how the atoms share the space.", "Our own script averages the atoms' charges, and gives any maximum of the density on a bond between two like atoms of a non-metal or metalloid to those atoms.", "Electrons between the atoms, as in an electride, count as an atom's unless the density has a maximum there."], "values": {"mean_charges_e": {"Ba": 1.04, "Ca": 0.91, "N": -1.94}, "mean_basin_volumes_Å3": {"Ba": 33.1, "Ca": 31.2, "N": 21.4}}, "structure": {"cell": {"a": 3.76, "c": 21.017}, "sites": [["Ba", "3a", 0, 0, 0], ["Ca", "3a", 0, 0, 0.4647], ["N", "3a", 0, 0, 0.7399]], "relaxed_in": "r²SCAN+rVV10", "starting_structure": "a calculated one from the Open Quantum Materials Database"}, "ground_state": {"method": "r²SCAN+rVV10", "program": "our DFT code", "energy_above_hull_meV_per_atom": 49, "magnetic_order": "none"}, "run_times": {"this_property": ["Our DFT code, r²SCAN+rVV10 single point with Bader charges (3 atoms, 2,916 k-points): 24 s on 4 vCPUs (AMD EPYC)."]}}